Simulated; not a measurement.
{"property": "core-level binding energies and their shifts (XPS)", "surface": "bare Al(111)", "species": "MoO2Cl2 (dichlorodioxomolybdenum), after a reaction on the surface. It is split into ClMo (bonded to the surface's Al), 2 × O (bonded to the surface's Al) and Cl (bonded to the surface's Al). Within the adsorbate 2 Mo–O and 1 Mo–Cl bonds opened. Within the slab 3 Al–Al bonds opened.", "structure_from": "r²SCAN+rVV10 in our DFT code relaxed it, after a search with a learned potential. That search was for the whole adsorbate and met this product on the way, so other products may lie lower, and the barrier to it wasn't calculated. In that functional it lies at -3.47 eV from the clean slab and the free adsorbate.", "series": ["Core levels of the products of the adsorption of compounds of Mo on bare Al(111), changing the ligands", "Core levels of the products of the adsorption of MoO2Cl2 on the close-packed faces of bare metals, changing the metal"], "slab": "The slab was cut from the bulk crystal, with 4 atomic layers. The lowest 2 are held at the bulk's places. Here its cell has 64 Al, Mo, 2 O and 2 Cl in all, on 1.10 nm², which makes 0.91 of the added species per nm².", "definition": "A binding energy is the energy that takes one electron out of that atom's core shell, with the other electrons relaxed and the nuclei held, as in the main line of an X-ray photoelectron spectrum (XPS). It counts from the Fermi level. For a shift from a gas, the clean face's work function is added. A shift is this line less the other, so that a positive one is a higher binding energy. Its initial-state part is the change in the depth of the shell's Kohn–Sham level without a hole, and its final-state part is the rest, which is negative where the hole is better screened. Satellites, multiplets and vibrations are left out.", "method": "Plane-wave PAW DFT in VASP 6.6.1, in r²SCAN, RPBE and PBEsol, all on that one structure, with a cutoff of 450 eV, real-space projectors, Gaussian smearing of 0.15 eV, a Γ-centred 3×3 mesh, and the Coulomb kernel cut off across the vacuum. The PAW files are Al_GW, Mo_sv, O and Cl_GW. Each energy is the difference of two self-consistent total energies, with and without the hole (ΔSCF). The hole is spherical and has no spin, and the rest of the core is frozen. The runs have no spin. The electron goes to the Fermi level. Our own classical correction, for a charge and its mirror image with the calculated dipole, takes out the repulsion of the hole's periodic images. Charges are Bader's, from critic2, and count the hole's own. They're only a rough guide to a shift, since a hole makes its atom's basin swell, and the border between two atoms of one element moves easily. So a species' gain of Bader electrons overstates what the hole draws from the slab, most of all where its atom is bonded to the surface. A bond here is a distance within about 0.4 Å of the sum of two covalent radii.", "scale": "The calculation gives only differences, so each functional is made to match one measured line of each element, which no shift depends on: Mo 3d5/2 at 227.9 eV from the Fermi level in molybdenum (as given by the X-Ray Data Booklet); Cl 2p3/2 at 207.39 eV in HCl gas (as given by Beach, 1985); O 1s at 539.9 eV in H2O gas (as given by Ozaki et al., 2016); Al 2p3/2 at 72.7 eV from the Fermi level in aluminium (as given by Preobrajenski et al., 2021).", "known_errors": "Our lab check was on faces of metals, clean and with atoms or small molecules. r²SCAN missed 19 measured shifts of the substrate's own top atoms by 0.07 eV on average, or 20% of their mean size (RPBE by 0.06 eV and PBEsol by 0.06 eV), and by 0.1 at most, and had the right sign in 15 of the 15 of 0.2 eV or more. It missed 34 binding energies by 0.20 eV on average, or 0.05% (RPBE by 0.26 eV and PBEsol by 0.27 eV), and by 0.7 at most. In a change of those from one species or surface to another it missed by 0.29 eV, or 23% of the changes' mean size. That met our own marks. It had no case like this one, with such a species on this sort of substrate, so these values' errors may be larger. A transition metal's own line in a compound is less sure: r²SCAN missed 6 measured shifts of Ti, Cr, Fe and Co between gases by 0.45 eV on average, or 18% (HSE06 by 0.30 eV). The scale of Mo is set in a metallic crystal, and carries over to other materials less well. On such scales r²SCAN's binding energies of gases were off from measurements by -0.1 to +0.1 eV for Sn, -1.2 to -0.3 eV for Ti, -1.1 to -0.3 eV for Cr, +0.3 to +0.4 eV for Fe and +0.2 to +0.9 eV for Co (at most 0.3%), and no other element was tested. A distance between such a line and another element's has that error too, and shifts between like compounds should be surer. On the molecules by which we chose the PAW files, r²SCAN's shifts differed on average from those of all-electron PySCF, whose whole core relaxes, by 0.17 eV for Mo (3%; 4 molecules; 0.04 eV in the final-state part alone), 0.09 eV for Cl (3%; 7 molecules; 0.03 eV in the final-state part alone), 0.03 eV for O (2%; 8 molecules; 0.05 eV in the final-state part alone) and 0.15 eV for Al (6%; 6 molecules; 0.09 eV in the final-state part alone). In tests on Al, Cu or Ru, a line moved by 0.02 eV on average and 0.07 at most with the holes twice as far apart, at the same coverage (6 holes, in PBEsol); by 0.01 eV on average and 0.02 at most with a finer k-mesh (6 holes, in PBEsol); by 0.04 eV on average and 0.14 at most with a cutoff of 600 eV and exact projectors (6 holes, in r²SCAN). At the top of a tall species the holes' distance moved one by 0.11 eV. No thicker slab of a metal was tested. No shift of a surface species from a free molecule was checked against measurements, and such a one also has the error of the face's vacuum level. The lines are for this coverage, and include the field of the species in the other cells. In three PBEsol tests outside metals, a quarter of the coverage moved a line by 0.14 to 0.37 eV, or 14 to 27% of the species' change to the vacuum level. A line also depends on its structure: bonds 0.02 Å shorter moved one molecule's Hf 4f by 0.22 eV.", "substrate": {"about": "Its own lines are of a hole in a supercell of 64 atoms of the bulk crystal, at the slab's calculated lattice. The scales' crystals have lattices of their own, so even a pure metal's line can differ a little from the one that sets its scale.", "binding_energy_eV": {"Al 2p3/2": {"r²SCAN": 72.65, "RPBE": 72.64, "PBEsol": 72.64}}, "clean_face's_work_function_eV": {"r²SCAN": 4.07, "RPBE": 3.97, "PBEsol": 4.1}, "work_function_with_the_species_in_r²SCAN_eV": 4.94}, "lines": [{"line": "Mo 3d5/2", "atom": "Mo1", "which_is": "Mo in Cl2MoO2, bonded to 2 Cl and 2 O, and to 3 Al of the surface", "atoms_like_it_with_itself": 1, "bond_lengths_ang": {"Cl": [2.28, 2.94], "O": [2.31, 2.31], "surface Al": [2.46, 2.47, 2.69]}, "height_over_the_clean_face's_outermost_heavy_atom_ang": 1.8, "binding_energy_eV": {"r²SCAN": 227.54, "RPBE": 227.54, "PBEsol": 227.55}, "shifts": [{"from": "free MoO2Cl2's Mo bonded to 2 O and 2 Cl", "eV": {"r²SCAN": -8.01, "RPBE": -7.65, "PBEsol": -7.49}, "initial-state_part_in_r²SCAN_eV": -3.92, "final-state_part_in_r²SCAN_eV": -4.09}], "in_r²SCAN": {"bader_charge_without_and_with_the_hole_e": [-0.3, -0.51], "species'_gain_of_bader_electrons_with_the_hole": 1.11, "correction_for_the_hole's_images_already_included_eV": 0.0}}, {"line": "Cl 2p3/2", "atom": "Cl2", "which_is": "Cl in Cl2MoO2, bonded to Mo, and to Al of the surface", "atoms_like_it_with_itself": 1, "bond_lengths_ang": {"Mo": [2.94], "surface Al": [2.18]}, "height_over_the_clean_face's_outermost_heavy_atom_ang": 3.4, "binding_energy_eV": {"r²SCAN": 198.85, "RPBE": 198.86, "PBEsol": 198.88}, "shifts": [{"from": "free MoO2Cl2's Cl bonded to Mo", "eV": {"r²SCAN": -3.62, "RPBE": -3.6, "PBEsol": -3.59}, "initial-state_part_in_r²SCAN_eV": -1.74, "final-state_part_in_r²SCAN_eV": -1.88}], "in_r²SCAN": {"bader_charge_without_and_with_the_hole_e": [-0.79, -0.07], "species'_gain_of_bader_electrons_with_the_hole": 0.59, "correction_for_the_hole's_images_already_included_eV": -0.07}}, {"line": "O 1s", "atom": "O3", "which_is": "O in Cl2MoO2, bonded to Mo, and to 3 Al of the surface", "atoms_like_it_with_itself": 2, "bond_lengths_ang": {"Mo": [2.31], "surface Al": [1.84, 1.88, 1.92]}, "height_over_the_clean_face's_outermost_heavy_atom_ang": 0.9, "binding_energy_eV": {"r²SCAN": 531.18, "RPBE": 531.13, "PBEsol": 531.36}, "shifts": [{"from": "free MoO2Cl2's O bonded to Mo", "eV": {"r²SCAN": -3.14, "RPBE": -3.16, "PBEsol": -3.0}, "initial-state_part_in_r²SCAN_eV": -1.02, "final-state_part_in_r²SCAN_eV": -2.12}], "in_r²SCAN": {"bader_charge_without_and_with_the_hole_e": [-1.7, -1.05], "species'_gain_of_bader_electrons_with_the_hole": 0.51, "correction_for_the_hole's_images_already_included_eV": 0.0}}, {"line": "Cl 2p3/2", "atom": "Cl4", "which_is": "Cl in Cl2MoO2, bonded to Mo", "atoms_like_it_with_itself": 1, "bond_lengths_ang": {"Mo": [2.28]}, "height_over_the_clean_face's_outermost_heavy_atom_ang": 3.6, "binding_energy_eV": {"r²SCAN": 198.16, "RPBE": 198.26, "PBEsol": 198.3}, "shifts": [{"from": "free MoO2Cl2's Cl bonded to Mo", "eV": {"r²SCAN": -4.32, "RPBE": -4.2, "PBEsol": -4.17}, "initial-state_part_in_r²SCAN_eV": -1.82, "final-state_part_in_r²SCAN_eV": -2.5}], "in_r²SCAN": {"bader_charge_without_and_with_the_hole_e": [-0.56, -0.01], "species'_gain_of_bader_electrons_with_the_hole": 0.73, "correction_for_the_hole's_images_already_included_eV": -0.06}}, {"line": "Al 2p3/2", "atom": "Al5", "which_is": "surface Al bonded to 2 Al, and to 2 O and Cl of the species", "atoms_like_it_with_itself": 1, "bond_lengths_ang": {"Al": [2.79, 2.79], "species O": [1.84, 1.84], "species Cl": [2.18]}, "height_over_the_clean_face's_outermost_heavy_atom_ang": 1.2, "binding_energy_eV": {"r²SCAN": 73.85, "RPBE": 73.8, "PBEsol": 73.76}, "shifts": [{"from": "the substrate's own line", "eV": {"r²SCAN": 1.2, "RPBE": 1.16, "PBEsol": 1.11}, "initial-state_part_in_r²SCAN_eV": 0.57, "final-state_part_in_r²SCAN_eV": 0.63}], "in_r²SCAN": {"bader_charge_without_and_with_the_hole_e": [1.64, 1.26], "correction_for_the_hole's_images_already_included_eV": 0.0}}, {"line": "Al 2p3/2", "atom": "Al6", "which_is": "surface Al bonded to 7 Al, and to O and Mo of the species", "atoms_like_it_with_itself": 2, "bond_lengths_ang": {"Al": "2.71 to 2.89", "species O": [1.92], "species Mo": [2.47]}, "height_over_the_clean_face's_outermost_heavy_atom_ang": -0.1, "binding_energy_eV": {"r²SCAN": 72.57, "RPBE": 72.61, "PBEsol": 72.6}, "shifts": [{"from": "the substrate's own line", "eV": {"r²SCAN": -0.08, "RPBE": -0.03, "PBEsol": -0.04}, "initial-state_part_in_r²SCAN_eV": -0.27, "final-state_part_in_r²SCAN_eV": 0.19}], "in_r²SCAN": {"bader_charge_without_and_with_the_hole_e": [0.92, -0.73], "correction_for_the_hole's_images_already_included_eV": 0.0}}, {"line": "Al 2p3/2", "atom": "Al7", "which_is": "surface Al bonded to 8 Al, and to O of the species", "atoms_like_it_with_itself": 2, "bond_lengths_ang": {"Al": "2.80 to 2.88", "species O": [1.88]}, "height_over_the_clean_face's_outermost_heavy_atom_ang": 0.1, "binding_energy_eV": {"r²SCAN": 73.2, "RPBE": 73.2, "PBEsol": 73.2}, "shifts": [{"from": "the substrate's own line", "eV": {"r²SCAN": 0.55, "RPBE": 0.55, "PBEsol": 0.55}, "initial-state_part_in_r²SCAN_eV": 0.52, "final-state_part_in_r²SCAN_eV": 0.03}], "in_r²SCAN": {"bader_charge_without_and_with_the_hole_e": [0.69, -0.46], "correction_for_the_hole's_images_already_included_eV": 0.0}}, {"line": "Al 2p3/2", "atom": "Al8", "which_is": "surface Al bonded to 6 Al, and to Mo of the species", "atoms_like_it_with_itself": 1, "bond_lengths_ang": {"Al": [2.74, 2.76, 2.87, 2.9, 2.91, 2.93], "species Mo": [2.69]}, "height_over_the_clean_face's_outermost_heavy_atom_ang": 0.4, "binding_energy_eV": {"r²SCAN": 72.7, "RPBE": 72.73, "PBEsol": 72.75}, "shifts": [{"from": "the substrate's own line", "eV": {"r²SCAN": 0.05, "RPBE": 0.09, "PBEsol": 0.11}, "initial-state_part_in_r²SCAN_eV": 0.05, "final-state_part_in_r²SCAN_eV": 0.0}], "in_r²SCAN": {"bader_charge_without_and_with_the_hole_e": [0.68, -0.7], "correction_for_the_hole's_images_already_included_eV": 0.0}}], "agreement_of_the_functionals": {"shifts_whose_sign_they_agree_on": 6, "shifts_whose_sign_they_disagree_on": 0, "other_shifts_within_0.1_eV_of_zero_in_one_or_more": 2, "their_mean_span": "0.13 eV, or 5% of the shifts' mean size"}, "clean_face's_top_atoms'_binding_energies_in_r²SCAN_eV": ["Al bonded to 9 Al, 0.0 Å deep: 72.58", "Al bonded to 12 Al, 2.3 Å deep: 72.63"], "structure": {"about": "In Å, with z along the outward normal. The atoms with lines are numbered, and the rest of the species and the slab's nearest atoms follow.", "cell_ang": [[11.281, 0.0, 0.0], [-5.641, 9.77, 0.0], [0.0, 0.0, 21.0]], "atoms": ["Mo1 0.00 0.00 0.00", "Cl2 -0.02 2.50 1.55", "O3 -1.33 1.62 -0.97", "Cl4 0.01 -1.42 1.78", "Al5 0.00 2.84 -0.61", "Al6 -1.58 -0.05 -1.89", "Al7 -2.79 2.48 -1.76", "Al8 0.02 -2.25 -1.46", "O 1.34 1.63 -0.95", "Al 2.80 2.48 -1.75", "Al 1.59 -0.05 -1.88", "Al -4.29 0.02 -1.87", "Al -2.85 -2.46 -1.82", "Al -1.40 -1.64 -4.11", "Al -2.85 0.86 -4.14", "Al -1.41 4.92 -1.82", "Al 1.40 4.92 -1.82", "Al -1.42 3.27 -4.11", "Al -5.64 2.51 -1.77", "Al -4.24 3.29 -4.11", "Al 2.86 -2.48 -1.83", "Al -4.26 4.96 -1.75", "Al -0.02 0.83 -4.16", "Al -7.02 4.96 -1.76", "Al 1.41 -1.64 -4.11", "Al 0.00 -4.03 -4.08", "Al -6.98 0.02 -1.87", "Al 1.38 3.25 -4.10"]}, "run_times": ["the ground state of a slab in VASP, in PBEsol and then RPBE and then r²SCAN (69 atoms): 467 s on 16 vCPUs (AMD EPYC).", "a core hole of a slab in VASP, in PBEsol and then RPBE and then r²SCAN, 8 runs (69 atoms): 570 to 844 s each on 16 vCPUs (AMD EPYC)."]}